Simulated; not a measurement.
{"formula": "La2Cu3Al", "space_group": "P6_3/mmc", "property": "optical response and colour of a metal", "method": {"name": "r²SCAN", "program": "dft", "known_error": "In our tests on 21 metals, its reflectance near 633 nm missed the measured one by 4 percentage points in the median, but by 19 to 28 in copper, TiN and AuAl₂, and in an earlier test by 38 in VN."}, "notes": ["The spectrum is that of independent particles, without local fields or spin–orbit coupling. The free electrons' damping isn't calculated, but taken as 0.1 eV. The transitions between bands are smeared by 0.1 eV, and their lifetimes, which would smooth peaks and dips, are left out.", "A reflectance is a flat surface's at normal incidence, and the colour is that of its mirror reflection in daylight. They and ε are means over polarisations. The film is free-standing and has that mean ε, and the sunlight is AM1.5G. The sphere is far smaller than the wavelength, and a value for a range is a mean over photon energy.", "r²SCAN puts the filled d bands of Cu too high, so any transitions from them begin too low, in a true metal by some tenths of an eV. r²SCAN misplaces the f levels of La, so the transitions from or to them are unreliable.", "The lowest plasmon is taken as the first energy at which ε₁ rises through zero with an ε₂ under 2, or under 5 if that zero is sharp. The strongest peak of energy loss can lie far higher. Over 8 eV ε₁ often grazes zero, so the plasmon can be many eV wide, and another zero could have counted. Its energy hasn't been tested against measurement."], "structure": {"cell": {"a": 5.641, "c": 8.446}, "sites": [["La", "4f", "1/3", "2/3", 0.0461], ["Cu", "6h", 0.8446, 0.6892, 0.25], ["Al", "2a", 0, 0, 0]], "relaxed_in": "r²SCAN", "starting_structure": "a calculated one from the Alexandria database"}, "values": {"unscreened_plasma_energy_of_free_electrons_eV": 3.64, "least_unscreened_plasma_energy_over_polarisations_eV": 3.53, "polarisation_of_plasmon_and_onset": "none, as they are those of the mean ε", "lowest_plasmon_eV": 12.0, "interband_onset_eV": null, "reflectance_percent": {"450 nm": 63, "550 nm": 66, "633 nm": 63, "650 nm": 63}, "permittivity_at_633_nm": {"ε1": -7.0, "ε2": 27}, "interband_ε2": {"0.5 eV": 40, "0.75 eV": 36, "1 eV": 57, "1.25 eV": 47, "1.5 eV": 39, "2 eV": 27, "3 eV": 9.4, "5 eV": 7.4}, "plasmonic_quality_−ε1/ε2_at_633_nm": 0.26, "colour_CIELAB": {"L*": 85, "a*": -3, "b*": 2, "C*": 3}, "sunlight_absorbed_by_an_opaque_piece_percent": 36, "daylight_through_a_10_nm_film_percent": 18, "width_of_hyperbolic_range_eV": 0.0, "absorption_of_a_small_sphere_in_water_um2_per_um3": {"400 to 700 nm": 16, "700 to 1350 nm": 3.5}, "mean_interband_ε2_from_800_to_2500_nm": 44}, "ground_state": {"method": "r²SCAN", "program": "dft", "energy_above_hull_meV_per_atom": 16, "magnetic_order": "none"}, "notes_on_the_results": {"notes": ["The free electrons' plasma energy is 3.64 eV (3.7 across c and 3.5 along c). The mean ε₁ first rises through zero at 0.61 eV, but with an ε₂ of 40 that is too damped to count as a plasmon. The lowest zero that is sharp, or has little loss, is the plasmon at 12.00 eV.", "Up to 8 eV, the mean ε₂ of the transitions between bands has a local peak of 58 at 1.0 eV. It is already over 1 at 0.3 eV, the lowest energy that is looked at, so no onset is given. A clear window, in which it stays under 1 just above the plasmon, is looked for only where the plasmon lies under 5 eV.", "At 633 nm, depending on the polarisation, it reflects 65% across c and 61% along c, a contrast of 4 points.", "The absorption of a small sphere of it in water has no strong, clear peak between 0.5 and 5 eV, but rises to 70 μm² per μm³ by 5 eV. The sphere's plasmon needs ε₁ near −3.5 and a small ε₂.", "From 1.08 eV to 1.22 eV, ε₁ is negative for one polarisation and positive for another. But to count as hyperbolic it has to be larger in size than ε₂ in both, and no such range is 0.05 eV wide. Within that stretch it comes nearest at 1.13 eV, where ε is 4.9 + 59i across c and −4.8 + 50i along c."]}, "run_times": {"this_property": ["r²SCAN single point with independent-particle optics (12 atoms, 320 k-points, 200 bands, k·p interpolation between the k-points): 2.6 min on 4 vCPUs (AMD EPYC)."]}}